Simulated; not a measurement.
{"formula": "Ga7Se10", "space_group": "R32", "property": "point defect", "of": {"defect": "interstitial H"}, "method": {"name": "r²SCAN+rVV10 supercell at one k-point, searched from several starting structures in PBEsol, corrected for its size, and set against HSE06's band edges", "program": "VASP 6.6.1, with our DFT code for the band edges and the permittivity, and pydefect 0.10.1 for the correction"}, "notes": ["Charges from +1 to −1 were calculated, in a supercell of 68 atoms whose images lie 13.3 Å apart. There, at one mean-value k-point, away from Γ, VASP relaxed 13 defect structures with PBEsol, and then, with r²SCAN+rVV10, the best at each charge that the defect held. A relaxation stops, often at its first step in the second functional, once it is predicted to gain under 4 meV more in the first or 8 meV in the second, and that gain is counted. One that runs out of steps may have up to 50 meV left. The size correction (after Kumagai and Oba) uses a static permittivity of 9.0 to 11.2 by axis.", "H₂ is taken as no richer than at 1000 K and 1 bar, and all else is at 0 K.", "Only its likeliest places were calculated, so a lower one may have been missed. Only the nearest neighbours are listed, so longer bonds may be left out. HSE06 often makes so wide a gap too narrow, by a few tenths of an eV or, in the widest, by over 2 eV, so levels may lie further from one edge or both than is given, and one just inside the true gap may be missed. The edges' error also passes into the formation energies of charged states, and of those with a shallow or localised carrier.", "The remaining notes are on the crystal's structure and ground state.", "The gap in r²SCAN+rVV10 is typically 20 to 30% too narrow, by our tests."], "structure": {"cell": {"a": 13.298, "c": 16.694}, "sites": [["Ga", "6c", 0, 0, 0.0733], ["Ga", "18f", 0.0047, 0.4179, 0.7494], ["Ga", "18f", 0.0794, 0.1938, 0.2713], ["Se", "6c", 0, 0, 0.3306], ["Se", "9d", 0.5861, 0, 0], ["Se", "9e", 0.1749, 0, 0.5], ["Se", "18f", 0.0311, 0.465, 0.393], ["Se", "18f", 0.0557, 0.8648, 0.1311]], "relaxed_in": "r²SCAN+rVV10", "starting_structure": "a guess, made by putting other elements into another crystal's structure, and relaxing or resizing it with learned potentials"}, "values": {"host_band_gap_eV": 2.55, "stable_charges": [1, -1], "transition_levels": [{"charges": "+1/-1", "above_valence_band_eV": 1.87, "below_conduction_band_eV": 0.69}], "formation_energy_with_fermi_level_at_valence_band_top_eV": {"+1": 0.09, "0": 2.15, "-1": 3.83}, "formation_energy_with_fermi_level_in_mid_gap_eV": 1.37, "growth_for_these_energies": {"favours_the_defect": "most", "chemical_potentials_from_elements_at_0_K_eV": {"H": -0.71}, "in_equilibrium_with": ["H₂ gas at 1000 K and 1 bar"]}, "capture_of_a_carrier": {"charge_before": -1, "captures": "hole", "zero_phonon_line_eV": 1.68, "relaxation_energy_eV": 0.94, "mean_phonon_energy_meV": null, "huang_rhys_factor": null, "classical_barrier_to_nonradiative_capture_eV": null, "emission_peak_if_radiative_eV": 0.75, "emission_width_at_300_K_eV": 0.57}}, "ground_state": {"method": "r²SCAN+rVV10", "program": "our DFT code", "energy_above_hull_meV_per_atom": 3, "magnetic_order": "none"}, "notes_on_the_results": {"notes": ["Aligned by the mean electrostatic potential, HSE06's valence-band top lies 0.31 eV below r²SCAN+rVV10's, and its conduction-band bottom 0.25 eV above r²SCAN+rVV10's, whose gap is 1.99 eV with the supercell's settings. Unless it is said below, a deep level stays put while those edges move, so its depth changes by that edge's shift.", "The level (+1/−1) takes more than one electron at once (negative U), and there the charge 0 lies 0.18 eV higher.", "At a charge of +1, it has 1 Se at 1.61 Å. At a charge of −1, it has 1 Se at 1.48 Å, and one Se atom has moved 1.0 Å towards it.", "At a charge of −1 the defect can capture a hole from the valence-band top, which frees 1.68 eV. The atoms then rearrange, by 9.7 amu^½ Å in mass-weighted distance, and give 0.94 eV to phonons, so the emission peaks at 0.75 eV. Of that relaxation, 0.08 eV is the correction for the cell's size, mostly for the ions' polarisation beyond it. The motion and its forces are only those within the cell. An atom moves by 1.5 Å or more, so that distance is too long if a like site lies nearer. By the forces that set off that motion, the phonons' mean energy is 41 meV, and so the Huang–Rhys factor is 23. That makes the band 0.46 eV wide at half its height in the cold, and 0.57 eV at 300 K. The two states' parabolas cross 0.15 eV up, which is the classical barrier to capture without light. Any error in HSE06's gap passes into these energies. This capture is at the level (0/−1), 1.68 eV above the valence-band top and 0.87 eV below the conduction-band bottom. That isn't among the levels above, since the state at a charge of 0 misses being stable by 0.18 eV where it comes nearest. In that state, with one unpaired electron and 68% of the atoms' spin on one Ga and two Se, it has 1 Se at 1.52 Å. One pair of parabolas doesn't describe so long a move, so the phonons' energy, the Huang–Rhys factor and the barrier can't be trusted. The hole is taken from its band's edge, though by this method it first traps itself in this crystal, by 0.32 eV, which would lower the zero-phonon line by as much. In our tests in GaN, this method's emission peaks were 0.15 to 0.9 eV too low.", "H is bonded at −1 as it is at +1, so it isn't a hydride there, and the two electrons are on the host."], "on_the_method": {"known_error": "This sort of defect wasn't checked systematically, but donors' levels deeper than 0.1 eV were 0.4 eV from measured ones on average, and anion vacancies' 0.6 eV; formation energies were 0.5 eV off for Schottky and Frenkel pairs, nearly all in halides, and a like calculation of neutral oxygen vacancies was 0.8 eV off."}}, "run_times": {"this_property": ["Our DFT code, r²SCAN single point (34 atoms, 3×3×3 k-mesh): 56 s on 4 vCPUs (AMD EPYC).", "Our DFT code, r²SCAN single point (34 atoms, 54 k-points): 32 s on 16 vCPUs (AMD EPYC).", "Our DFT code, r²SCAN single point with band energies, 2 runs (34 atoms, 3×3×3 k-mesh): 30 s (bands at 11 k-points) and 41 s (bands at 25 k-points) on 16 vCPUs (AMD EPYC).", "Our DFT code, HSE06 single point with band energies (34 atoms, 2×2×2 k-mesh, bands at 3 k-points): 4.3 min on 32 vCPUs (AMD EPYC).", "Our DFT code, r²SCAN single point with band energies (34 atoms, 3×3×3 k-mesh, bands at 4 k-points): 23 s on 16 vCPUs (AMD EPYC).", "Our DFT code, r²SCAN DFPT Γ-point phonons, permittivity and Born charges with their ground state (34 atoms, 3×3×3 k-mesh, further k-points of its own for the field's response): 6.1 min on 16 vCPUs (AMD EPYC).", "pydefect, finite-size charge corrections, 14 runs: 2 to 3 s each on 4 vCPUs, summing to 29 s.", "Its runs, timed or not, include those on the perfect crystal, and any on an element, but not those behind its hull of competing phases."]}}